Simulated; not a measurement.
{"formula": "Ag4Au7Ge", "space_group": "P-1", "property": "electric field gradients and quadrupole couplings", "method": {"name": "r²SCAN", "program": "dft", "known_error": "These runs use's own PAW data, which differ from the ground state's."}, "notes": ["The gradients are for atoms at rest. Vzz is the tensor's principal value of largest size. A coupling is the size of eQVzz/h, for the isotope's tabulated quadrupole moment Q (Stone, IAEA, INDC(NDS)-0833, 2021). A site's number counts its element's sites in the structure's order.", "Spin–orbit coupling is left out, which can move the gradients at and beside Au. In our tests it moved some heavy elements' by next to nothing, and Bi's in Bi₂Se₃ by over half."], "caution": "Some of these results are doubtful; see the notes after them.", "values": {"sites": {"Ag1": {"Vzz_1e21_V_per_m2": -0.93, "asymmetry": 0.8}, "Ag2": {"Vzz_1e21_V_per_m2": -2.09, "asymmetry": 0.62}, "Au1": {"Vzz_1e21_V_per_m2": -11.6, "asymmetry": 0.19, "Vzz_axis": "towards a neighbouring Au", "isotope": "197Au", "quadrupole_coupling_size_MHz": 153, "highest_NQR_line_MHz": 76.9}, "Au2": {"Vzz_1e21_V_per_m2": -16.1, "asymmetry": 0.49, "Vzz_axis": "towards a neighbouring Au", "isotope": "197Au", "quadrupole_coupling_size_MHz": 214, "highest_NQR_line_MHz": 111}, "Au3": {"Vzz_1e21_V_per_m2": 5.54, "asymmetry": 0.71, "Vzz_axis": "at 87° to its shortest bond (to Au)", "isotope": "197Au", "quadrupole_coupling_size_MHz": 73.2, "highest_NQR_line_MHz": 39.6}, "Au4": {"Vzz_1e21_V_per_m2": 6.35, "asymmetry": 0.36, "Vzz_axis": "at 67° to its shortest bond (to Ge)", "isotope": "197Au", "quadrupole_coupling_size_MHz": 84.0, "highest_NQR_line_MHz": 42.9}, "Ge": {"Vzz_1e21_V_per_m2": 12.3, "asymmetry": 0.28, "isotope": "73Ge", "quadrupole_coupling_size_MHz": 58.5, "highest_NQR_line_MHz": 9.69}}}, "structure": {"cell": {"a": 5.18, "b": 5.692, "c": 8.18, "alpha": 110.88, "beta": 103.94, "gamma": 92}, "sites": [["Ag", "2i", 0.086, 0.9011, 0.3275], ["Ag", "2i", 0.0987, 0.4101, 0.3385], ["Au", "1a", 0, 0, 0], ["Au", "2i", 0.2484, 0.5627, 0.9888], ["Au", "2i", 0.4024, 0.337, 0.658], ["Au", "2i", 0.4019, 0.8362, 0.6527], ["Ge", "1d", 0.5, 0, 0]], "relaxed_in": "r²SCAN", "starting_structure": "a calculated one from the Alexandria database"}, "ground_state": {"method": "r²SCAN", "program": "dft", "energy_above_hull_meV_per_atom": 68, "magnetic_order": "none"}, "notes_on_the_results": {"notes": ["At Au1, a coarser mesh of k-points changes the gradient by 6%.", "By Löwdin's projections in the DFT code, Au1's d orbitals hold 9.70 electrons, and dxy + dx²−y² − (dxz + dyz)/2 − dz² is +0.02, with z along the axis of Vzz; Au2's d orbitals hold 9.74 electrons, and dxy + dx²−y² − (dxz + dyz)/2 − dz² is +0.01, with z along the axis of Vzz; Au4's d orbitals hold 9.73 electrons, and dxy + dx²−y² − (dxz + dyz)/2 − dz² is −0.04, with z along the axis of Vzz. These counts move charge from anions to cations, so they compare only between sites with like neighbours, and to about 0.03 electron. A positive imbalance makes Vzz more positive, but uneven p orbitals, which aren't counted, often outweigh it.", "The gradient at Au1, Au2, Au3 and Au4 is less sure than the known error says. Those of linear gold(I) were 11 to 38% too small, and those of square-planar gold(III) up to 1.9 mm/s off, most of all where the measured one is near zero.", "At Ag1, Ag2 and Ge, a coarser mesh of k-points may change the gradient by up to a quarter, or by 0.04 × 10²¹ V/m² where it is small.", "Where the asymmetry is near 1, Vzz's sign and axis say little."]}, "run_times": {"this_property": ["r²SCAN single point with electric field gradients (12 atoms, 960 k-points): 1.9 min on 16 vCPUs (Intel Xeon).", "r²SCAN single point with electric field gradients on a coarser k-mesh as a check (12 atoms, 480 k-points): 56 s on 16 vCPUs (Intel Xeon).", "r²SCAN single point (12 atoms, 480 k-points): 24 s on 16 vCPUs (AMD EPYC).", "Together these used 51 vCPU-minutes."]}}